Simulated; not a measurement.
{"formula": "ZnSc2GeO6", "space_group": "R3", "property": "elastic stiffness", "method": {"name": "r²SCAN, from the stresses under strains of about 1% with the atoms relaxed, at 0 K", "program": "dft", "known_error": "In our tests of r²SCAN on semiconductors and insulators without moments, the bulk modulus was typically 6% from the measured one (167 crystals), and the shear modulus 4%, mostly too high (57)."}, "notes": ["The constants are the independent ones, in Voigt's notation, with x along a and y in the plane of a and b.", "The first three moduli are a polycrystal's, as Hill's means of Reuss's and Voigt's bounds, and they give the sound speeds and the Debye temperature. The hydrostatic bulk modulus is a single crystal's, in the limit of zero pressure. The minimum conductivity is Cahill's estimate of what vibrations alone would carry in the same solid fully disordered, at high temperature, and isn't the crystal's.", "An elastically stable crystal can still have unstable vibrations.", "The remaining notes are on the crystal's structure and ground state.", "The gap in r²SCAN is typically 20 to 30% too narrow, by our tests."], "values": {"bulk_modulus_GPa": 153, "shear_modulus_GPa": 70.8, "young_modulus_GPa": 184, "poisson_ratio": 0.3, "elastically_stable": true, "elastic_constants_GPa": {"C11": 306, "C12": 152, "C13": 79.3, "C33": 204, "C44": 62.0, "C14": 17.7, "C15": 0.0}, "density_g_per_cm3": 4.99, "hydrostatic_bulk_modulus_GPa": 147, "bulk_modulus_bounds_GPa": [147, 160], "shear_modulus_bounds_GPa": [67.6, 74.0], "universal_anisotropy_index": 0.56, "bulk_over_shear_modulus": 2.17, "young_moduli_along_x_y_z_GPa": [212, 212, 176], "linear_compressibilities_along_x_y_z_per_TPa": [1.54, 1.54, 3.71], "longitudinal_sound_speed_km_per_s": 7.05, "transverse_sound_speed_km_per_s": 3.77, "mean_sound_speed_km_per_s": 4.21, "debye_temperature_K": 567, "minimum_lattice_thermal_conductivity_W_per_m_K": 1.7}, "structure": {"cell": {"a": 5.185, "c": 13.893}, "sites": [["Zn", "3a", 0, 0, 0], ["Sc", "3a", 0, 0, 0.2218], ["Sc", "3a", 0, 0, 0.729], ["Ge", "3a", 0, 0, 0.5212], ["O", "9b", 0.0349, 0.3376, 0.1233], ["O", "9b", 0.0447, 0.6617, 0.2818]], "relaxed_in": "r²SCAN", "starting_structure": "a calculated one from the Alexandria database"}, "ground_state": {"method": "r²SCAN", "program": "dft", "energy_above_hull_meV_per_atom": 63, "magnetic_order": "none"}, "run_times": {"this_property": ["r²SCAN relaxation in a fixed cell for the elastic constants, 5 runs (10 atoms, 6×6×6 k-mesh): from 7 s (1 step) to 24 s (5 steps) on 16 vCPUs (AMD EPYC), summing to 88 s."]}}